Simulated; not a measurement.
{"formula": "FeTe", "space_group": "P4/nmm", "property": "the elastic constants, and the bulk, shear and Young's moduli", "method": {"name": "small strains, starting from the crystal as relaxed in vdW-DF3-opt2", "program": "VASP 6.6.1", "run_in": "vdW-DF3-opt2", "as_run": ["VASP strained the relaxed crystal, in vdW-DF3-opt2."], "by_quantity": ["bulk modulus: vdW-DF3-opt2, Hill's mean"], "in_general": "The cell is strained slightly along each independent direction, its atoms are relaxed, and the elastic constants are read from the stresses, in the ground state's own method and magnetic order. The moduli are Hill's means for a dense polycrystal at 0 K. They say how a perfect crystal gives at first, and nothing of when it yields or breaks. Our DFT code, VASP or ABINIT gives the forces and stresses, and our own scripts fit the constants to them. Outside our DFT code they also relax the atoms, and they correct VASP's stress for its cutoff.", "caveats": ["The ground state's runs didn't search the filling of the open d or f shell, so a state of lower energy, perhaps with a gap, may have been missed.", "Real crystals have extra Fe between the layers, as in Fe₁.₀₅Te. It is left out here."]}, "notes": ["VASP strained the relaxed crystal, in vdW-DF3-opt2."], "caution": "Some of these results are doubtful; see the notes after them.", "structure": {"origin_choice": 2, "cell": {"a": 3.613, "c": 6.434}, "sites": [["Fe", "2a", 0.75, 0.25, 0], ["Te", "2c", 0.25, 0.25, 0.285]], "relaxed_in": "vdW-DF3-opt2", "starting_structure": "a calculated one from the Materials Project"}, "values": {"bulk_modulus_in_GPa": 46, "shear_modulus_in_GPa": 24, "Young's_modulus_in_GPa": 61}, "notes_on_the_results": {"notes": ["Elastic constants in GPa (atoms relaxed under strains of about 2%, x along a and y in the plane of a and b): C₁₁ = 94.1, C₁₂ = 63.8, C₁₃ = 30.5, C₃₃ = 40.6, C₄₄ = 24.4, C₆₆ = 50.2.", "A polycrystal, by Hill's mean: bulk modulus 46.0 GPa, shear modulus 23.9 GPa, Young's modulus 61.1 GPa, Poisson's ratio 0.28. The crystal is so anisotropic that the mean is only a rough guide, since Reuss's and Voigt's bounds put the bulk modulus between 38.9 and 53.2 GPa."]}, "run_times": {"this_calculation": ["The learned potential PET-OMat, finite-difference Hessian to precondition DFT's relaxation, 5 runs (4 atoms): 10 to 18 s each on 4 vCPUs (AMD EPYC), summing to 63 s.", "VASP, vdW-DF3-opt2 relaxation in a fixed cell for the elastic constants, 5 runs (4 atoms, 4,800 k-points, spin-polarised): from 8.7 min (2 steps) to 1.9 h (4 steps) on 16 vCPUs (AMD EPYC), summing to 4.4 h.", "Together these used 70 vCPU-hours."]}}